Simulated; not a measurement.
{"formula": "AgMg2InS4", "space_group": "Cm", "property": "effective masses", "method": {"name": "r²SCAN without spin–orbit coupling or phonons, as the bare bands' conductivity masses, averaged over each edge's carriers at 300 K", "program": "The DFT code and BoltzTraP2 26.3.1", "known_error": "In our tests against HSE06 with spin–orbit coupling, r²SCAN's mean masses were 8% off for the electrons of 12 semiconductors and 13% off for the holes of nine, which were mostly too light."}, "notes": ["A carrier's mass is the harmonic mean over directions.", "The distance to the next band is the least at one k-point, among the states within 0.1 eV of the edge.", "Values are capped at 50 mₑ. A heavier mass is only rough, and the interpolation's noise can make it far too light.", "Coordinates of k are in the reciprocal axes of the conventional cell.", "The remaining notes are on the crystal's structure and ground state.", "r²SCAN puts Cu's and Ag's filled d levels too high, so such a compound's gap is typically 0.6 to 1.1 eV too narrow, and can close."], "values": {"electron_mass_mₑ": 0.25, "electron_masses_by_direction_mₑ": {"along b": 0.2, "at 4° from c": 0.25, "at 4° from the normal to the bc plane": 0.31}, "electron_density_of_states_mass_mₑ": 0.24, "effective_density_of_conduction_states_at_300_K_per_cm3": 2.9e+18, "conduction_bottom_at": "Γ", "distance_to_the_next_conduction_band_eV": 1.76, "hole_mass_mₑ": 1.1, "hole_masses_by_direction_mₑ": {"along b": 0.42, "at 3° from c": 3.6, "at 3° from the normal to the bc plane": "over 50"}, "hole_density_of_states_mass_mₑ": 2.8, "effective_density_of_valence_states_at_300_K_per_cm3": 1.2e+20, "valence_top_at": "zone-boundary point k = (1, 0, 0)", "distance_to_the_next_valence_band_eV": 0.32}, "structure": {"cell": {"a": 14.794, "b": 4.067, "c": 7.064, "beta": 117.36}, "sites": [["Ag", "2a", 0, 0, 0], ["Mg", "2a", 0.2298, 0, 0.5718], ["Mg", "2a", 0.7373, 0, 0.086], ["In", "2a", 0.4774, 0, 0.513], ["S", "2a", 0.1899, 0, 0.1998], ["S", "2a", 0.4143, 0, 0.7735], ["S", "2a", 0.6698, 0, 0.6888], ["S", "2a", 0.9283, 0, 0.2777]], "relaxed_in": "r²SCAN", "starting_structure": "a calculated one, made by putting other elements into a structure from the Materials Project or the Crystallography Open Database and relaxing it with the learned potential PET-OMat"}, "ground_state": {"method": "r²SCAN", "program": "dft", "energy_above_hull_meV_per_atom": 37, "magnetic_order": "none"}, "notes_on_the_results": {"notes": ["Holes, whose edge lies at the zone-boundary point k = (1, 0, 0): 0.42 mₑ along b, 3.56 at 3° from c and 52 at 3° from the normal to the bc plane, with a harmonic mean of 1.13. Their density-of-states mass, with all bands and valleys, is 2.77 mₑ. At the edge's own wavevector, the next band lies 0.66 eV lower. Among the states within 0.1 eV of the edge, that vertical distance falls to about 0.32 eV."]}, "run_times": {"this_property": ["r²SCAN single point with band energies (8 atoms, 48 k-points, bands at 85 k-points): 22 s on 4 vCPUs (AMD EPYC).", "r²SCAN single point with band energies, 4 runs (8 atoms, 48 k-points): from 10 s (bands at 196 k-points) to 15 s (bands at 320 k-points) on 16 vCPUs (AMD EPYC), summing to 50 s.", "BoltzTraP2, band interpolation and Boltzmann transport (8 atoms, 3 bands, 505 irreducible k-points): 5 s on 4 vCPUs (Intel Xeon).", "Together these used 15 vCPU-minutes."]}}